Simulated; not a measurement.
{"formula": "CdSb", "space_group": "Pbca", "property": "the elastic constants, and the bulk, shear and Young's moduli", "method": {"name": "small strains, starting from the crystal as relaxed in revPBE+D3", "program": "our DFT code", "run_in": "revPBE+D3", "as_run": ["Our DFT code strained the relaxed crystal, in revPBE+D3."], "in_general": "The cell is strained slightly along each independent direction, its atoms are relaxed, and the elastic constants are read from the stresses, in the ground state's own method and magnetic order. The moduli are Hill's means for a dense polycrystal at 0 K. They say how a perfect crystal gives at first, and nothing of when it yields or breaks. Our DFT code, VASP or ABINIT gives the forces and stresses, and our own scripts fit the constants to them. Outside our DFT code they also relax the atoms, and they correct VASP's stress for its cutoff."}, "notes": ["Our DFT code strained the relaxed crystal, in revPBE+D3."], "values": {"bulk_modulus_in_GPa": 49, "shear_modulus_in_GPa": 18, "Young's_modulus_in_GPa": 48}, "structure": {"cell": {"a": 6.423, "b": 8.272, "c": 8.457}, "sites": [["Cd", "8c", 0.0517, 0.128, 0.1333], ["Sb", "8c", 0.142, 0.5726, 0.8935]], "relaxed_in": "revPBE+D3", "starting_structure": "a measured one from the Crystallography Open Database"}, "notes_on_the_results": {"notes": ["Elastic constants in GPa (atoms relaxed under strains of about 1%, x along a and y in the plane of a and b): C₁₁ = 69.2, C₁₂ = 38.6, C₁₃ = 31.7, C₂₂ = 81.4, C₂₃ = 39.4, C₃₃ = 73.0, C₄₄ = 10.0, C₅₅ = 26.0, C₆₆ = 19.4.", "A polycrystal, by Hill's mean: bulk modulus 48.9 GPa, shear modulus 17.8 GPa, Young's modulus 47.6 GPa, Poisson's ratio 0.34."]}, "run_times": {"this_calculation": ["Our DFT code, revPBE+D3 relaxation in a fixed cell for the elastic constants, 7 runs (16 atoms, 704 k-points): from 53 s (3 steps) to 6.0 min (5 steps) on 16 vCPUs, summing to 24 min.", "Our DFT code, revPBE+D3 single point for the elastic constants (16 atoms, 704 k-points): 58 s on 16 vCPUs (Intel Xeon).", "Together these used 6.5 vCPU-hours."]}}